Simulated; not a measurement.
{"step": "Ti(C6H6)2* → Ti(cyclo[CCHCHCHCHCH])(C6H6)* + H*", "abbreviations": {"C6H6": "benzene, C6H6"}, "face": "C54-TiSi₂(111)", "about": "Part of a network of reactions for the thermal atomic layer deposition of TiSi2 on itself. The slab was cut from the crystal at rev-vdW-DF2's lattice (a = 4.805, b = 8.267, c = 8.541 Å), and is 6.9 Å thick, with its lowest 42% of atoms held and Si outermost. In rev-vdW-DF2 it had the lowest surface energy of 26 endings of 9 low-index faces that aren't polar, each in its smallest cell, at chemical potentials midway between those of the film's equilibria with its two neighbouring solids. In rev-vdW-DF2's tests of this slab with Cl, CO and an adatom, a finer k-mesh than the energies' moved an energy of adsorption by up to 0.01 eV (1.1%), a wider cell (where the site was the same) by 0.006 eV (0.5%), and more held layers by 0.04 eV (3.5%), where the percentages are of those energies' mean size. The film is taken to be this form of the crystal, though it may grow in another, or be amorphous.", "method": "Plane-wave PAW DFT in our DFT code. rev-vdW-DF2 made the structures and vibrations, from starts that learned potentials proposed, and r²SCAN+rVV10, optB88-vdW and RPBE are single points on those structures. optB88-vdW is close kin to rev-vdW-DF2, so their agreement shows little, and RPBE has no dispersion, so it binds large fragments too weakly. A star marks what is adsorbed. Each fragment is alone in its cell on a clean face, where a film that grows is crowded and rough. Energies are electronic, with no zero-point energy unless they say so. The slab is Ti32Si64, with its lowest 40 atoms held, in a cell of 1.82 nm² by 27.5 Å, with a dipole correction. Its k-mesh is 2×2 shifted for structures and 2×2 shifted for energies, which are extrapolated from a Gaussian smearing of 0.2 eV. Each energy had a search for lower electronic states. rev-vdW-DF2's also tested for a magnet, and the other methods have spin only where it found one. Wavenumbers are with the slab held still, so by the reduced mass the stretch of a bond to one of its atoms is too low, by up to about half where that atom is much the lighter. Reactants and products are each at their lowest found, and apart, from runs that aren't among those timed here. For a metal complex that any cycle doses, a whole silane, H2, O2, O3 and N2O, that is only among the forms in which it lands from the gas. Free molecules and solids were relaxed in rev-vdW-DF2 too, in cells and meshes of their own, and each method has one cutoff for them and the slab. Atoms count as bonded within 1.22 times the sum of their covalent radii plus 0.1 Å, and hollows of different stacking aren't told apart.", "search": "The learned potential PET-MAD began 18 scans and 40 guesses with the bonds half made, and refined the lowest, which it also tried at 24 other places. Another learned potential climbed from 32 copies of the lowest tops. DFT tried 4 of the lowest paths, and a lower one may exist. Moves between sites and conformers are taken to be faster than the step. One calculator jumped between all these structures, which is the likely cause of any warning on its trajectory's energy.", "known_errors": ["Against 15 barriers of small molecules on Ru, Rh, Ir and NiAl, derived from measurements (three are those of functionals that match molecular beams, one of them RPBE), the mean absolute error was 0.41 eV (46% of the mean size) in rev-vdW-DF2, 0.50 (55%) in r²SCAN+rVV10, 0.35 (39%) in optB88-vdW and 0.16 (18%) in RPBE. On average rev-vdW-DF2 put the 7 from the gas 0.56 eV (77%) too low, the 5 splittings on the surface 0.29 eV (31%) too low and the 3 recombinations 0.28 eV (22%) too high. In rev-vdW-DF2, 29 differences between them of over 0.2 eV (0.87 on average) were 58% off, and 86% had the right sign. So rev-vdW-DF2 missed our pass mark (0.2 eV and 25%, with differences under 50% off and 85% right in sign). RPBE met it. Trends between faces are barely tested. No measured case had a halogen, a precursor or a large ligand, or was on Mo or a silicide.", "In all 26 whole reactions that were checked against tabulated enthalpies (of metal halides, carbonyls and RuO₄), all four methods put the way from the gaseous precursor to the film too far uphill, by a mean 1.6 to 1.9 eV a molecule (47% to 57% of the mean size). Their spread doesn't show this error, and how it's shared among the steps is unknown.", "A random 162 steps were searched again on PET-MAD alone, about three times as hard and from another seed. In rev-vdW-DF2 its top was over 0.1 eV lower (about 14% of a typical barrier) in 24, and that much higher in 11. Only 10 of the lower ones were converged saddles that lead to the products, and those were at most 0.5 eV lower.", "As a test of the program alone, VASP made r²SCAN+rVV10 single points on the same structures for 1099 steps of smaller fragments without spin. Its barriers differed from our DFT code's by a mean 0.004 eV (0.6% of their mean size), and by at most 0.03."], "outcome": "The top is a saddle that was converged on DFT's forces, with a negative curvature along its mode. DFT relaxations from its two sides gave the structures before and after it. Those could stop at 0.05 eV/Å, so either may be a shelf and no true minimum.", "top_above_the_reactants_eV": {"rev-vdW-DF2": 0.58, "r²SCAN+rVV10": 0.61, "optB88-vdW": 0.7, "RPBE": 0.75, "range": "0.17 eV, 26% of their mean size (0.12 eV without RPBE)"}, "top_above_the_free_molecule_eV": {"rev-vdW-DF2": -0.48, "r²SCAN+rVV10": -0.55, "optB88-vdW": -0.46, "RPBE": 0.99, "range": "1.54 eV, 248% of their mean size (0.09 eV without RPBE)", "signs": "differ, but only by RPBE's"}, "reaction_energy_eV": {"rev-vdW-DF2": -0.52, "r²SCAN+rVV10": -0.49, "optB88-vdW": -0.54, "RPBE": -0.19, "range": "0.35 eV, 80% of their mean size (0.05 eV without RPBE)", "signs": "agree"}, "rates": {"about": "By transition-state theory, at kT/h over the highest in free energy of the top and the two sides, with no tunnelling, diffusion or count of equivalent paths. Where two fragments meet, a constant is per site, and is to be multiplied by both coverages. The adsorbate's atoms vibrate harmonically on a rigid slab, with imaginary modes and those under 50 cm⁻¹ raised to that, which understates the entropy of what is loosely bound.", "°C": [200, 300, 400], "forward": {"rev-vdW-DF2_zero_point_change_to_the_top_eV": -0.17, "rev-vdW-DF2_prefactor_over_the_top_at_300_°C_per_s": "1.6e+12", "log10_rate_constant_per_s": {"rev-vdW-DF2": [7.8, 8.6, 9.2], "r²SCAN+rVV10": [7.5, 8.3, 9.0], "optB88-vdW": [6.5, 7.5, 8.3], "RPBE": [5.9, 7.1, 7.9], "range": [1.9, 1.5, 1.3], "range_without_RPBE": [1.3, 1.1, 0.9]}}, "backward": {"rev-vdW-DF2_zero_point_change_to_the_top_eV": -0.06, "rev-vdW-DF2_prefactor_over_the_top_at_300_°C_per_s": "3.8e+12", "log10_rate_constant_per_s": {"rev-vdW-DF2": [1.5, 3.4, 4.8], "r²SCAN+rVV10": [1.4, 3.4, 4.8], "optB88-vdW": [0.0, 2.2, 3.8], "RPBE": [3.2, 4.8, 6.0], "range": [3.2, 2.6, 2.2], "range_without_RPBE": [1.5, 1.2, 1.0]}}, "from_the_gas": {"about": "Of an ideal gas that is trapped at every collision, and then either leaves or takes this step, on 15 sites a nm².", "collisions_per_site_and_s_at_10_Pa": [5700.0, 5100.0, 4700.0], "log10_chance_per_collision": {"rev-vdW-DF2": [-0.1, -0.4, -0.9], "r²SCAN+rVV10": [0.0, -0.1, -0.4], "optB88-vdW": [-0.1, -0.5, -1.0], "RPBE": [-15.0, -13.1, -11.8], "range": [15.0, 13.0, 11.4], "range_without_RPBE": [0.1, 0.4, 0.6]}}}, "in_rev-vdW-DF2": {"apart": {"Ti(C6H6)2*": "Ti to 1 Si", "Ti(cyclo[CCHCHCHCHCH])(C6H6)*": "Ti to 3 Si and 1 Ti; C to 1 Si", "H*": "H to 1 Si and 1 Ti"}, "along_the_path": {"before": {"eV_against_the_top_on_the_structures_mesh": -0.1, "parting_C2–H3_Å": 1.2, "bonded": "Ti to 1 Si; C to 1 Si and 1 Ti; H to 1 Ti"}, "top": {"eV_against_the_top_on_the_structures_mesh": 0.0, "parting_C2–H3_Å": 1.43, "bonded": "Ti to 1 Si; C to 1 Si and 1 Ti; H to 1 Ti"}, "after": {"eV_against_the_top_on_the_structures_mesh": -0.59, "parting_C2–H3_Å": 2.6, "bonded": "Ti to 1 Si; C to 1 Si and 1 Ti; H to 1 Si and 1 Ti"}}, "at_the_top": {"bonds_to_the_slab_Å": {"Ti1–Si(s)": [2.79], "C2–Si(s)": [2.02], "C2–Ti(s)": [2.44], "H3–Ti(s)": [1.82]}, "own_bonds_Å": {"Ti1–C2": 2.37, "Ti1–C4": 2.25, "C2–C4": 1.47, "Ti1–C6": 2.27, "C4–C6": 1.41, "Ti1–C8": 2.27, "C6–C8": 1.42, "Ti1–C10": 2.28, "C8–C10": 1.42, "Ti1–C12": 2.27, "C2–C12": 1.48, "C10–C12": 1.41, "Ti1–C14": 2.39, "Ti1–C16": 2.34, "C14–C16": 1.41, "Ti1–C18": 2.3, "C16–C18": 1.42, "Ti1–C20": 2.32, "C18–C20": 1.42, "Ti1–C22": 2.31, "C20–C22": 1.42, "Ti1–C24": 2.36, "C14–C24": 1.41, "C22–C24": 1.42}, "bader_charge_e": -0.37, "bader_charges_e": {"Ti1": 1.41, "C2": -0.69, "C4": -0.18, "C6": -0.12, "C8": -0.13, "C10": -0.13, "C12": -0.2, "C14": -0.11, "C16": -0.14, "C18": -0.13, "C20": -0.1, "C22": -0.13, "C24": -0.14}, "work_function_eV": {"clean": 4.68, "with_it": 3.59}, "d_band_centre_of_the_bonded_atoms_when_clean_eV": 1.13, "largest_move_of_a_slab_atom_Å": 0.21, "wavenumbers_cm-1": "858i 42 49 58 69 93 106 134 182 198 239 285 290 368 375 392 406 415 421 480 576 587 595 596 629 635 690 724 745 764 800 805 823 845 859 881 884 905 936 960 978 986 993 1001 1008 1015 1108 1117 1126 1133 1138 1207 1301 1313 1361 1371 1391 1422 1424 1430 1442 1475 1482 1534 3046 3068 3079 3089 3094 3097 3098 3107 3113 3120 3124", "structure_Å": "Ti1 0.00 0.00 2.94; C2 1.78 -0.04 1.37; H3 2.97 -0.40 0.64; C4 1.77 1.17 2.19; H5 1.73 2.14 1.70; C6 1.88 1.09 3.60; H7 1.92 2.02 4.18; C8 1.84 -0.16 4.27; H9 1.88 -0.20 5.35; C10 1.73 -1.36 3.52; H11 1.66 -2.32 4.03; C12 1.66 -1.32 2.11; H13 1.59 -2.24 1.53; C14 -2.33 0.36 2.54; H15 -2.85 0.41 1.58; C16 -1.76 1.54 3.07; H17 -1.85 2.48 2.53; C18 -1.09 1.47 4.33; H19 -0.66 2.37 4.76; C20 -1.00 0.24 5.01; H21 -0.51 0.20 5.98; C22 -1.49 -0.95 4.42; H23 -1.36 -1.91 4.93; C24 -2.17 -0.88 3.18; H25 -2.56 -1.78 2.71; Si(s) 0.17 -0.13 0.16; Ti(s) 2.51 0.41 -0.92"}}, "notes": ["Whatever has over nine atoms other than H is in a wider cell than the rest. Each energy is taken against its own cell's clean slab.", "In RPBE the reactant lies above the free molecule at this structure, so that method's rates here mean little."], "run_times": ["a search for a fragment's poses with the learned potential PET-MAD (121 atoms): 1,454 s on 16 vCPUs (AMD EPYC).", "a search for a step's saddles with the learned potential PET-MAD (121 atoms): 2,337 s on 16 vCPUs (AMD EPYC).", "rev-vdW-DF2 search for a saddle and its ends in our DFT code, with the learned potential PET-MAD choosing the steps, 2 runs (121 atoms): 1,220 to 1,726 s each on 16 vCPUs (AMD EPYC).", "rev-vdW-DF2 relaxation of a slab in our DFT code (96 atoms): 48 s on 16 vCPUs (AMD EPYC).", "rev-vdW-DF2 single point on a slab in our DFT code, with a search for lower electronic states, 3 runs (96 to 121 atoms): 40 to 478 s each on 16 vCPUs (AMD EPYC).", "r²SCAN+rVV10 single point on a slab in our DFT code, with a search for lower electronic states, 2 runs (96 to 121 atoms): 135 to 186 s each on 16 vCPUs (AMD EPYC, Intel Xeon).", "optB88-vdW single point on a slab in our DFT code, with a search for lower electronic states, 2 runs (96 to 121 atoms): 49 to 215 s each on 16 vCPUs (AMD EPYC, Intel Xeon).", "RPBE single point on a slab in our DFT code, with a search for lower electronic states, 2 runs (96 to 121 atoms): 27 to 32 s each on 16 vCPUs (AMD EPYC).", "searches for saddles and their ends with a learned potential, and not DFT (121 atoms): 20 s on one shared H100.", "rev-vdW-DF2 force constants of an adsorbate by finite differences in our DFT code, 5 runs (121 atoms): 777 to 1,846 s each on 16 vCPUs (AMD EPYC, Intel Xeon)."]}